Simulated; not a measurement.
{"formula": "ZnCr(BO3)2", "space_group": "R-3", "property": "electric field gradients and quadrupole couplings", "method": {"name": "r²SCAN+U (U = 1 eV on Cr)", "program": "dft", "known_error": "In our tests on 74 crystals, none a known magnet or with a U, 83 quadrupole couplings lay typically 10% from the measured ones, but small ones can be far off, and in four salts with nearly degenerate d orbitals Fe's Mössbauer splittings were mostly 1.6 to 3 times too large."}, "notes": ["The gradients are for atoms at rest. Vzz is the tensor's principal value of largest size. A coupling is the size of eQVzz/h, for the isotope's tabulated quadrupole moment Q (Stone, IAEA, INDC(NDS)-0833, 2021).", "The gradients are those of the magnetic state, whose order, uneven filling of the orbitals or slight distortion can give a site a gradient or an asymmetry that the structure's symmetry forbids. Where it makes a site's atoms differ, the largest is given. An NQR line leaves out the hyperfine field of that order, which would split it.", "The remaining notes are on the crystal's structure and ground state.", "r²SCAN+U can choose the wrong magnetic order, or give one to a crystal that really has none."], "caution": "The crystal's structure or ground state is in some doubt; see the notes after the results.", "structure": {"cell": {"a": 4.609, "c": 14.351}, "sites": [["Zn", "3a", 0, 0, 0], ["Cr", "3b", 0, 0, 0.5], ["B", "6c", 0, 0, 0.2445], ["O", "18f", 0.0199, 0.3081, 0.2452]], "relaxed_in": "r²SCAN+U (U = 1 eV on Cr)", "starting_structure": "a calculated one from the Open Quantum Materials Database"}, "values": {"sites": {"Zn": {"Vzz_1e21_V_per_m2": -2.02, "asymmetry": 0.0, "isotope": "67Zn", "quadrupole_coupling_size_MHz": 5.97, "highest_NQR_line_MHz": 1.79}, "Cr": {"Vzz_1e21_V_per_m2": 8.16, "asymmetry": 0.0, "isotope": "53Cr", "quadrupole_coupling_size_MHz": 29.6, "highest_NQR_line_MHz": 14.8}, "B": {"Vzz_1e21_V_per_m2": 2.82, "asymmetry": 0.0, "Vzz_axis": "along c", "isotope": "11B", "quadrupole_coupling_size_MHz": 2.77, "highest_NQR_line_MHz": 1.39}, "O": {"Vzz_1e21_V_per_m2": -6.84, "asymmetry": 0.56, "isotope": "17O", "quadrupole_coupling_size_MHz": 4.24, "highest_NQR_line_MHz": 1.2}}}, "ground_state": {"method": "r²SCAN+U", "program": "dft", "energy_above_hull_meV_per_atom": 71, "magnetic_order": "ferromagnetic"}, "notes_on_the_results": {"notes": ["By Löwdin's projections, B's p orbital along the axis of Vzz holds 0.50 electrons, and the two across it 0.64 each on average. These counts move charge from anions to cations, so they compare only between sites with like neighbours, and to about 0.03 electron. In our tests an imbalance of under 0.2 electron followed the gradient poorly.", "The remaining notes are on the crystal's structure and ground state.", "The electrons with a U may settle in several states, and this is the lowest that a search found in this cell.", "In our tests on oxides of tetravalent or pentavalent Cr, so narrow a gap in r²SCAN with a U was typically a quarter of HSE06's. So it may be several times too narrow, though the only one that we could set against measurement was too wide."]}, "run_times": {"this_property": ["r²SCAN+U single point with electric field gradients (10 atoms, 8×8×8 k-mesh, spin-polarised): 12 s on 16 vCPUs (AMD EPYC).", "r²SCAN+U single point (10 atoms, 8×8×8 k-mesh, spin-polarised): 14 s on 16 vCPUs (AMD EPYC).", "Together these used 6.9 vCPU-minutes."]}}